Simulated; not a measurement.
{"formula": "V3Cr3B8", "space_group": "Pmm2", "property": "altermagnetism and spin splitting", "method": {"name": "r²SCAN", "program": "dft", "known_error": "Its classing of a given order agreed with a second analysis for all 137 antiferromagnets in our tests, so it is as sure as the calculated order and structure."}, "notes": ["The remaining notes are on the crystal's structure and ground state.", "r²SCAN puts the magnetic metals Cr, Fe and Co too low in energy beside many of their compounds, so one that has been made can seem unstable, most of all where that element is among its competing phases.", "r²SCAN can give a metal moments that are too large, or that the real one lacks, and can choose the wrong order."], "values": {"is_altermagnet": false, "largest_spin_moment_within_a_sphere_μB": 1.22}, "structure": {"cell": {"a": 2.952, "b": 2.983, "c": 13.01}, "sites": [["V", "1a", 0, 0, 0], ["V", "1b", 0, 0.5, 0.3111], ["V", "1c", 0.5, 0, 0.8103], ["Cr", "1a", 0, 0, 0.625], ["Cr", "1d", 0.5, 0.5, 0.1233], ["Cr", "1d", 0.5, 0.5, 0.497], ["B", "1a", 0, 0, 0.1736], ["B", "1a", 0, 0, 0.4511], ["B", "1b", 0, 0.5, 0.7432], ["B", "1b", 0, 0.5, 0.8761], ["B", "1c", 0.5, 0, 0.2452], ["B", "1c", 0.5, 0, 0.3782], ["B", "1d", 0.5, 0.5, 0.6702], ["B", "1d", 0.5, 0.5, 0.9483]], "relaxed_in": "r²SCAN", "starting_structure": "a calculated one from the Materials Project"}, "ground_state": {"method": "r²SCAN", "program": "dft", "energy_above_hull_meV_per_atom": 4, "magnetic_order": "antiferromagnetic"}, "notes_on_the_results": {"notes": ["In the calculated order, spins are opposed in half of the Cr1–Cr3 pairs at 2.68 Å and in all of the Cr1–Cr1 pairs at 2.95 Å. An element's sites are numbered as they come in the structure. The real crystal's pattern can be another.", "It isn't an altermagnet, since a translation takes one spin's atoms to the other's, which makes the two spins' bands the same at every k-point. None of the orders that were searched is one."]}}